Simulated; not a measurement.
{"material": "Si₀.₅₃₁₂₅Ge₀.₃₄₃₇₅Sn₀.₁₂₅/Ge on Ge(001)", "family": "junctions of silicon, germanium and tin", "design": {"substrate": "Ge", "face": "001", "first": "Si0.53125Ge0.34375Sn0.125", "second": "Ge"}, "junction": "Si₀.₅₃₁₂₅Ge₀.₃₄₃₇₅Sn₀.₁₂₅/Ge on Ge(001)", "substrate": "Ge", "face": "001", "method": "VASP 6.6.1, with our DFT code for larger cells. Each layer is strained to the substrate's lattice and relaxed in r²SCAN+rVV10. Its band edges are HSE06's, plus the shift that spin–orbit coupling gives the valence edge in r²SCAN. A superlattice of the two, relaxed in r²SCAN, lines them up. An alloy's conduction edge is the centre of its lowest unfolded valley. An alloy's valence edge comes from the centre of its cell's three top levels, split again by the standard three-band formula, with its parents' calculated splitting under this strain and the cell's own strength of spin–orbit coupling. For the first layer, our DFT code then relaxed the small cell and several random ones of 256 atoms in r²SCAN+rVV10, under the same strain, and calculated their levels in HSE06. The random cells' mean edges take the place of the small cell's. They are lined up with that cell by the mean potential at their atoms. The two programs' energies are matched at the small cell's highest filled and lowest empty levels, and our DFT code's unfolded weights are scaled to match VASP's in the small cell. The superlattice, the spin–orbit shift and the structures that are shown are the small cell's. In each random cell, the top levels that the strain leaves within 0.1 eV of the highest are averaged and split again, and a valley's centre leaves out levels over 1 eV above its median.", "check_against_measurements": {"summary": "Against 19 measured junctions on (001), the barrier for holes missed by 0.10 eV on average, which passed narrowly. Most were measured by only one laboratory each, 17 have pure silicon as one side, and only three differ in tin, by up to 10%. The four barriers for electrons all join silicon to alloys with at most 35% germanium, so those in germanium-rich or tin alloys are unchecked, as are junctions of germanium with its tin alloys, the (110) face and the gaps.", "properties": {"barrier for holes": {"bar": "met", "least_change_taken_as_resolved": "0.2 eV"}, "barrier for electrons": {"bar": "missed, with only four measured junctions against the six needed, though those were 0.05 eV off on average", "least_change_taken_as_resolved": "0.2 eV"}}}, "limits": "The atoms are at rest and the interfaces abrupt. Each layer is taken as coherent and uniform, whether or not it could be grown so. This method's gaps are mostly too small, by up to about 0.3 eV in cubic III–V compounds, 0.5 in cubic II–VI ones and 0.9 in ZnO, so it can close a narrow gap that is really open. The random cells' standard errors are only from the scatter between them, and their edges aren't known to have converged with their size. A widely spread valley's centre is only a rough stand-in for a band edge, since real states lie below it. It depends a little on how the two programs' energies are matched, and on how far up its levels are counted. Alloys of very unlike anions can have partly localised states above their valence edge. The check against measurements was made without the larger cells, so it doesn't test that step.", "definition": "A barrier is the step in energy that a carrier meets in passing from the first layer into the second, as the mean of the superlattice's two interfaces. For electrons it is the second layer's conduction edge less the first's, and for holes the first layer's valence edge less the second's.", "barriers_eV": {"HSE06": {"electrons": 0.125, "holes": -0.242}, "HSE06 with spin–orbit coupling": {"electrons": 0.125, "holes": -0.259}}, "alignment_as_calculated": "of type II, with electrons in the first layer and holes in the second, whose edges lie 0.59 eV apart, though its smaller barrier is near enough to zero for the method's error to change the type", "first_layer": {"material": "Si0.53125Ge0.34375Sn0.125", "cell": "one special quasirandom structure of 32 atoms, and 4 random cells of 256 for its edges", "unstrained_a_by_Vegards_law_A": 5.644, "mean_strain_in_plane_percent": 0.11, "strain_along_growth_axis_percent": -0.26, "mean_tensile_stress_in_plane_GPa": 0.3, "mean_bond_lengths_A": {"Ge–Ge": 2.458, "Ge–Sn": 2.581, "Si–Ge": 2.42, "Si–Si": 2.375, "Si–Sn": 2.543, "Sn–Sn": 2.7}, "band_gap_eV": {"HSE06": 0.929, "HSE06 with spin–orbit coupling": 0.85}, "standard_errors_of_the_random_cells_mean_eV": {"valence_edge": 0.002, "conduction_edge": 0.003, "gap": 0.003}, "HSE06_valleys_above_conduction_edge_eV": {"Δ": [0.03, 0.03, 0.0], "X": [0.15, 0.15, 0.11], "L": [0.34, 0.34, 0.34, 0.34], "Γ": [1.14]}, "splitting_of_top_two_valence_bands_from_its_parents_under_this_strain_eV": 0.009, "small_cells_own_highest_level_above_the_valence_edge_eV": 0.066, "structure_before_relaxing": {"cell_A": [[7.99, 0.0, 0.0], [0.0, 7.99, 0.0], [0.0, 0.0, 11.277]], "symbols": ["Ge", "Ge", "Ge", "Si", "Si", "Ge", "Si", "Ge", "Ge", "Si", "Si", "Ge", "Si", "Si", "Si", "Si", "Sn", "Ge", "Sn", "Si", "Si", "Ge", "Sn", "Si", "Ge", "Si", "Ge", "Si", "Si", "Si", "Si", "Sn"], "positions_A": [[0.0, 0.0, 0.705], [1.998, 0.0, 2.114], [1.998, 1.998, 3.524], [0.0, 1.998, 4.934], [0.0, 0.0, 6.343], [1.998, 0.0, 7.753], [1.998, 1.998, 9.162], [0.0, 1.998, 10.572], [0.0, 3.995, 0.705], [1.998, 3.995, 2.114], [1.998, 5.993, 3.524], [0.0, 5.993, 4.934], [0.0, 3.995, 6.343], [1.998, 3.995, 7.753], [1.998, 5.993, 9.162], [0.0, 5.993, 10.572], [3.995, 0.0, 0.705], [5.993, 0.0, 2.114], [5.993, 1.998, 3.524], [3.995, 1.998, 4.934], [3.995, 0.0, 6.343], [5.993, 0.0, 7.753], [5.993, 1.998, 9.162], [3.995, 1.998, 10.572], [3.995, 3.995, 0.705], [5.993, 3.995, 2.114], [5.993, 5.993, 3.524], [3.995, 5.993, 4.934], [3.995, 3.995, 6.343], [5.993, 3.995, 7.753], [5.993, 5.993, 9.162], [3.995, 5.993, 10.572]]}, "structure_after_relaxing": {"cell_A": [[7.99, 0.0, 0.0], [0.0, 7.99, 0.0], [0.0, 0.0, 11.258]], "symbols": ["Ge", "Ge", "Ge", "Si", "Si", "Ge", "Si", "Ge", "Ge", "Si", "Si", "Ge", "Si", "Si", "Si", "Si", "Sn", "Ge", "Sn", "Si", "Si", "Ge", "Sn", "Si", "Ge", "Si", "Ge", "Si", "Si", "Si", "Si", "Sn"], "positions_A": [[0.054, -0.072, 0.671], [1.906, -0.036, 2.27], [1.964, 2.041, 3.612], [0.091, 2.018, 5.074], [0.039, 0.006, 6.299], [1.985, 0.007, 7.737], [1.999, 2.055, 9.116], [0.114, 2.01, 10.61], [0.034, 4.06, 0.722], [1.979, 4.028, 2.192], [2.008, 5.948, 3.573], [0.044, 5.957, 4.954], [0.035, 3.98, 6.347], [1.965, 4.001, 7.712], [1.873, 5.954, 9.018], [0.025, 5.971, 10.465], [3.958, 0.073, 0.737], [6.101, -0.082, 2.131], [6.024, 2.032, 3.6], [3.906, 2.007, 5.053], [3.956, -0.038, 6.3], [6.007, -0.088, 7.606], [5.976, 2.041, 9.116], [3.862, 2.121, 10.541], [3.949, 3.944, 0.802], [5.999, 4.061, 2.061], [5.975, 5.941, 3.557], [3.946, 5.976, 4.934], [3.958, 4.031, 6.347], [6.022, 4.088, 7.586], [6.134, 5.951, 9.0], [3.996, 5.896, 10.385]]}}, "second_layer": {"material": "Ge", "cell": "four atoms", "unstrained_a_by_Vegards_law_A": 5.65, "mean_strain_in_plane_percent": 0.0, "strain_along_growth_axis_percent": 0.0, "mean_tensile_stress_in_plane_GPa": -0.0, "mean_bond_lengths_A": {"Ge–Ge": 2.447}, "band_gap_eV": {"HSE06": 0.812, "HSE06 with spin–orbit coupling": 0.716}, "HSE06_valleys_above_conduction_edge_eV": {"L": [-0.0, -0.0, 0.0, 0.0], "Γ": [0.09], "Δ": [0.24, 0.24, 0.24], "X": [0.44, 0.44, 0.44]}, "r2SCAN_splitting_of_top_two_valence_bands_eV": 0.0, "structure_before_relaxing": {"cell_A": [[3.995, 0.0, 0.0], [0.0, 3.995, 0.0], [0.0, 0.0, 5.65]], "symbols": ["Ge", "Ge", "Ge", "Ge"], "positions_A": [[0.0, 0.0, 0.706], [1.998, 0.0, 2.119], [1.998, 1.998, 3.531], [0.0, 1.998, 4.944]]}, "structure_after_relaxing": {"cell_A": [[3.995, 0.0, 0.0], [0.0, 3.995, 0.0], [0.0, 0.0, 5.65]], "symbols": ["Ge", "Ge", "Ge", "Ge"], "positions_A": [[0.0, 0.0, 0.706], [1.998, 0.0, 2.119], [1.998, 1.998, 3.531], [0.0, 1.998, 4.944]]}}, "superlattice_before_relaxing": {"cell_A": [[7.99, 0.0, 0.0], [0.0, 7.99, 0.0], [0.0, 0.0, 33.837]], "symbols": ["Ge", "Ge", "Ge", "Si", "Si", "Ge", "Si", "Ge", "Ge", "Si", "Si", "Ge", "Si", "Si", "Si", "Si", "Sn", "Ge", "Sn", "Si", "Si", "Ge", "Sn", "Si", "Ge", "Si", "Ge", "Si", "Si", "Si", "Si", "Sn", "Ge", "Ge", "Ge", "Si", "Ge", "Si", "Si", "Ge", "Sn", "Ge", "Sn", "Si", "Ge", "Si", "Ge", "Si", "Ge", "Ge", "Ge", "Ge", "Ge", "Ge", "Ge", "Ge", "Ge", "Ge", "Ge", "Ge", "Ge", "Ge", "Ge", "Ge", "Ge", "Ge", "Ge", "Ge", "Ge", "Ge", "Ge", "Ge", "Ge", "Ge", "Ge", "Ge", "Ge", "Ge", "Ge", "Ge", "Ge", "Ge", "Ge", "Ge", "Ge", "Ge", "Ge", "Ge", "Ge", "Ge", "Ge", "Ge", "Ge", "Ge", "Ge", "Ge"], "positions_A": [[0.054, 7.919, 0.671], [1.906, 7.954, 2.27], [1.964, 2.041, 3.612], [0.091, 2.018, 5.074], [0.039, 0.006, 6.299], [1.985, 0.007, 7.737], [1.999, 2.055, 9.116], [0.114, 2.01, 10.61], [0.034, 4.06, 0.722], [1.979, 4.028, 2.192], [2.008, 5.948, 3.573], [0.044, 5.957, 4.954], [0.035, 3.98, 6.347], [1.965, 4.001, 7.712], [1.873, 5.954, 9.018], [0.025, 5.971, 10.465], [3.958, 0.073, 0.737], [6.101, 7.908, 2.131], [6.024, 2.032, 3.6], [3.906, 2.007, 5.053], [3.956, 7.953, 6.3], [6.007, 7.902, 7.606], [5.976, 2.041, 9.116], [3.862, 2.121, 10.541], [3.949, 3.944, 0.802], [5.999, 4.061, 2.061], [5.975, 5.941, 3.557], [3.946, 5.976, 4.934], [3.958, 4.031, 6.347], [6.022, 4.088, 7.586], [6.134, 5.951, 9.0], [3.996, 5.896, 10.385], [0.054, 7.919, 11.929], [1.906, 7.954, 13.528], [1.964, 2.041, 14.87], [0.091, 2.018, 16.332], [0.034, 4.06, 11.981], [1.979, 4.028, 13.45], [2.008, 5.948, 14.831], [0.044, 5.957, 16.212], [3.958, 0.073, 11.995], [6.101, 7.908, 13.389], [6.024, 2.032, 14.859], [3.906, 2.007, 16.311], [3.949, 3.944, 12.06], [5.999, 4.061, 13.319], [5.975, 5.941, 14.815], [3.946, 5.976, 16.193], [7.99, 7.99, 17.593], [1.998, 7.99, 19.006], [1.998, 1.998, 20.418], [7.99, 1.998, 21.831], [7.99, 7.99, 23.243], [1.998, 7.99, 24.656], [1.998, 1.998, 26.068], [7.99, 1.998, 27.481], [7.99, 7.99, 28.893], [1.998, 7.99, 30.306], [1.998, 1.998, 31.718], [7.99, 1.998, 33.131], [7.99, 3.995, 17.593], [1.998, 3.995, 19.006], [1.998, 5.993, 20.418], [7.99, 5.993, 21.831], [7.99, 3.995, 23.243], [1.998, 3.995, 24.656], [1.998, 5.993, 26.068], [7.99, 5.993, 27.481], [7.99, 3.995, 28.893], [1.998, 3.995, 30.306], [1.998, 5.993, 31.718], [7.99, 5.993, 33.131], [3.995, 7.99, 17.593], [5.993, 7.99, 19.006], [5.993, 1.998, 20.418], [3.995, 1.998, 21.831], [3.995, 7.99, 23.243], [5.993, 7.99, 24.656], [5.993, 1.998, 26.068], [3.995, 1.998, 27.481], [3.995, 7.99, 28.893], [5.993, 7.99, 30.306], [5.993, 1.998, 31.718], [3.995, 1.998, 33.131], [3.995, 3.995, 17.593], [5.993, 3.995, 19.006], [5.993, 5.993, 20.418], [3.995, 5.993, 21.831], [3.995, 3.995, 23.243], [5.993, 3.995, 24.656], [5.993, 5.993, 26.068], [3.995, 5.993, 27.481], [3.995, 3.995, 28.893], [5.993, 3.995, 30.306], [5.993, 5.993, 31.718], [3.995, 5.993, 33.131]]}, "superlattice_after_relaxing": {"cell_A": [[7.99, 0.0, 0.0], [0.0, 7.99, 0.0], [0.0, 0.0, 33.837]], "symbols": ["Ge", "Ge", "Ge", "Si", "Si", "Ge", "Si", "Ge", "Ge", "Si", "Si", "Ge", "Si", "Si", "Si", "Si", "Sn", "Ge", "Sn", "Si", "Si", "Ge", "Sn", "Si", "Ge", "Si", "Ge", "Si", "Si", "Si", "Si", "Sn", "Ge", "Ge", "Ge", "Si", "Ge", "Si", "Si", "Ge", "Sn", "Ge", "Sn", "Si", "Ge", "Si", "Ge", "Si", "Ge", "Ge", "Ge", "Ge", "Ge", "Ge", "Ge", "Ge", "Ge", "Ge", "Ge", "Ge", "Ge", "Ge", "Ge", "Ge", "Ge", "Ge", "Ge", "Ge", "Ge", "Ge", "Ge", "Ge", "Ge", "Ge", "Ge", "Ge", "Ge", "Ge", "Ge", "Ge", "Ge", "Ge", "Ge", "Ge", "Ge", "Ge", "Ge", "Ge", "Ge", "Ge", "Ge", "Ge", "Ge", "Ge", "Ge", "Ge"], "positions_A": [[0.032, 7.972, 0.754], [1.934, 7.982, 2.276], [2.002, 2.054, 3.627], [0.088, 2.027, 5.046], [0.043, 0.021, 6.29], [1.981, 0.014, 7.736], [1.999, 2.056, 9.112], [0.116, 2.011, 10.6], [0.023, 4.023, 0.794], [2.01, 4.023, 2.189], [2.014, 5.956, 3.564], [0.063, 5.961, 4.968], [0.04, 3.976, 6.344], [1.964, 4.0, 7.715], [1.87, 5.957, 9.01], [0.025, 5.971, 10.45], [3.978, -0.007, 0.71], [6.074, 7.895, 2.178], [5.988, 2.044, 3.605], [3.908, 2.015, 5.091], [3.954, 7.953, 6.312], [6.012, 7.905, 7.601], [5.973, 2.042, 9.113], [3.857, 2.121, 10.535], [3.975, 4.028, 0.757], [5.982, 4.093, 2.093], [5.981, 5.944, 3.609], [3.939, 5.98, 4.949], [3.955, 4.04, 6.363], [6.025, 4.091, 7.585], [6.137, 5.955, 8.992], [3.995, 5.903, 10.376], [0.057, 7.915, 11.907], [1.892, 7.943, 13.521], [1.94, 2.039, 14.845], [0.092, 2.019, 16.341], [0.034, 4.064, 11.961], [1.97, 4.031, 13.438], [1.999, 5.941, 14.837], [0.009, 5.944, 16.193], [3.952, 0.076, 11.994], [6.11, 7.912, 13.363], [6.044, 2.031, 14.839], [3.898, 1.995, 16.23], [3.943, 3.946, 12.047], [6.001, 4.053, 13.291], [5.974, 5.936, 14.768], [3.971, 5.973, 16.153], [8.009, 7.973, 17.601], [2.008, 7.955, 19.02], [2.009, 1.983, 20.415], [7.986, 1.989, 21.815], [7.985, 7.989, 23.243], [1.998, 7.988, 24.654], [2.001, 1.99, 26.071], [7.988, 1.984, 27.471], [7.988, 7.996, 28.912], [1.996, 8.004, 30.325], [1.976, 2.029, 31.731], [7.998, 2.015, 33.206], [8.008, 3.99, 17.671], [2.02, 4.014, 19.05], [2.009, 5.992, 20.464], [7.977, 5.989, 21.833], [7.984, 3.985, 23.241], [1.995, 3.992, 24.66], [2.001, 5.996, 26.072], [7.99, 6.008, 27.477], [7.987, 3.992, 28.847], [1.968, 3.984, 30.266], [1.975, 5.967, 31.676], [8.023, 5.984, 33.157], [3.968, 7.963, 17.546], [5.976, 7.981, 18.973], [5.976, 1.982, 20.406], [3.995, 1.986, 21.84], [3.999, 7.988, 23.255], [5.992, 7.99, 24.66], [5.991, 1.99, 26.071], [3.999, 1.994, 27.489], [4.001, 7.996, 28.918], [5.998, 7.996, 30.345], [6.022, 2.029, 31.739], [3.996, 2.11, 33.095], [3.971, 4.001, 17.567], [5.966, 3.987, 19.006], [5.979, 5.991, 20.408], [4.007, 5.992, 21.854], [3.999, 3.987, 23.253], [5.994, 3.989, 24.666], [5.99, 5.996, 26.073], [3.997, 5.995, 27.497], [4.002, 3.99, 28.904], [6.026, 3.996, 30.289], [6.019, 5.969, 31.73], [3.969, 5.902, 33.052]]}, "run_times": ["r²SCAN+rVV10 relaxation of the 32-atom cell in our DFT code (32 atoms): 14 s on 16 vCPUs (AMD EPYC).", "HSE06 levels of the 32-atom cell in our DFT code (32 atoms): 22 s on 16 vCPUs (AMD EPYC).", "r²SCAN+rVV10 relaxation of a random cell of 256 atoms in our DFT code, 4 runs (256 atoms): 194 to 266 s each on 32 vCPUs (AMD EPYC, Intel Xeon).", "HSE06 levels of a random cell of 256 atoms in our DFT code, 4 runs (256 atoms): 17 to 22 s each on one H200."]}